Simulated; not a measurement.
{"formula": "Cs2Bi2PaTe6", "space_group": "C2/m", "property": "refractive index and optical absorption", "method": {"name": "r²SCAN+rVV10 by independent particles, moved to HSE06's gap, without excitons, local fields, phonons or spin–orbit coupling", "program": "dft", "known_error": "In our test on PbTe, whose gap spin–orbit coupling nearly closes, this method falsely made it a solar cell of 28% efficiency."}, "notes": ["Spin–orbit coupling, which is left out, splits a partly filled f shell, and may change the gap and this spectrum markedly.", "The onsets share the error of HSE06's gap. We have no test on such magnets, and in our tests on four magnetic dioxides of actinides HSE06 missed the measured gap by 0.3 eV on average.", "The remaining notes are on the crystal's structure and ground state.", "Few compounds of Pa have been made, so a missing competing phase is likelier than usual.", "A partly filled 5f shell has several states in r²SCAN, and a calculation can end in one that is up to 0.1 eV per atom above the lowest, with another gap and another ranking of the magnetic orders.", "The ground state's band edges weren't searched for again with spin–orbit coupling, so its gap with that may be too wide. The ground state's two gaps alone don't show whether spin–orbit coupling has inverted the bands.", "With moments on an open 5f shell, the gap in r²SCAN+rVV10 was typically one to two thirds of HSE06's in our tests, both without spin–orbit coupling, which may narrow them.", "With spin–orbit coupling a gap in r²SCAN+rVV10 is usually too narrow, unless the bands are inverted, so it needn't be nearer the real one than the gap without.", "r²SCAN+rVV10 can choose the wrong magnetic order, or give one to a crystal that really has none."], "caution": "Some of these results are doubtful; see the notes after them.", "structure": {"cell": {"a": 7.777, "b": 13.489, "c": 9.458, "beta": 106.33}, "sites": [["Cs", "4g", 0, 0.1671, 0], ["Bi", "4h", 0, 0.331, 0.5], ["Pa", "2c", 0, 0, 0.5], ["Te", "4i", 0.2659, 0, 0.3081], ["Te", "8j", 0.2326, 0.1636, 0.6941]], "relaxed_in": "r²SCAN+rVV10", "starting_structure": "a calculated one from the Alexandria database"}, "values": {"refractive_index_at_long_wavelengths": 2.64, "electronic_permittivity": 6.97, "refractive_index_at_589_nm": 2.88, "refractive_index_at_589_nm_by_polarisation": {"perpendicular to the ab plane": 2.6, "at 4° from a": 3.0, "nearly perpendicular to the ac plane": 3.02}, "birefringence_at_long_wavelengths": 0.29, "birefringence_at_589_nm": 0.417, "abbe_number": null, "onset_of_direct_absorption_at_1_per_μm_eV": 3.48, "onset_above_band_gap_eV": 1.16, "onset_of_direct_absorption_at_10_per_μm_eV": 3.61, "direct_absorption_at_589_nm_per_μm": 0, "efficiency_of_an_ideal_solar_cell_0.5_μm_thick_by_direct_absorption_percent": 4.8}, "ground_state": {"method": "r²SCAN+rVV10", "program": "dft", "energy_above_hull_meV_per_atom": 19, "magnetic_order": "antiferromagnetic"}, "notes_on_the_results": {"notes": ["Spin–orbit coupling takes much of r²SCAN+rVV10's gap, so this spectrum, which lacks it, may be far from the real one.", "Every transition is moved up by 1.42 eV, which makes the least direct gap 2.32 eV, as in HSE06. That is also its band gap, to within 0.02 eV.", "The transition across r²SCAN+rVV10's least direct gap is forbidden or nearly so: its Kane energy 2|p|²/m is under 0.01 eV. The first transition at that point whose mean Kane energy is 1 eV or more lies 1.42 eV higher.", "Direct absorption that is under 1 per μm, but can still matter in a thick piece, begins at the least direct gap of 2.32 eV.", "Some polarisation reaches 1 per μm at 2.66 eV, but from 2.70 to 3.16 eV none does, and only at 3.56 eV do they all. The first polarisation lies nearly perpendicular to the ac plane and the last perpendicular to the ab plane, 88° apart. In between, the strongest absorption falls back to 0.15 per μm, at 3.30 eV.", "Up to 9 eV, the mean ε₂, smoothed by 0.1 eV, has peaks of 18 at 3.9 eV, 13 at 5.4 eV and 5.7 at 7.3 eV.", "The mean index rises by 0.2178 from 656 to 486 nm, for an Abbe number of 8.6, which doesn't count, since the crystal absorbs at or near those wavelengths.", "Sunlight (AM1.5G) offers 8.7 mA/cm² above the band gap of 2.31 eV, of which a film 500 nm thick on a mirror, with no reflection at its front, absorbs 2.6. With only the radiative loss of a perfect absorber with that gap, a film's efficiency would be 4.8%. That is as uncertain as the absorption near the edge.", "The shift exceeds the gap that it corrects, so the strength of the absorption near the edge is uncertain. Where that absorption is strong, the index is uncertain too, even at long wavelengths. In a magnet one shift for all transitions is crude, and those within an ion's own shell, which colour many such crystals, are missing. Its magnetic order, with its orbitals, has less symmetry than the given structure, and so adds to any difference between polarisations. Domains, or warmth, would average that part out. With Bi and Pa, spin–orbit coupling could lower the edge by anything from almost nothing to about 1.2 eV, and no value from this spectrum is corrected for that. If p, d or f levels of Bi, Pa and Te form a band edge, spin–orbit coupling mixes them, which can brighten a weak or forbidden transition, though not one that parity forbids, and can shrink the spread between polarisations. r²SCAN+rVV10 misplaces the f levels of Pa, so the transitions from or to them are unreliable.", "A weaker band lies below the main absorption, and the onset at 1 per μm may be either's.", "The remaining notes are on the crystal's structure and ground state.", "The ground state's moments on protactinium are the spins alone, without the orbital moments that spin–orbit coupling brings. The real moments on protactinium, and their order, may be quite different, or they may vanish."]}, "run_times": {"this_property": ["HSE06 single point with band energies, 2 runs (22 atoms, 6 k-points, bands at 7 k-points, spin-polarised): 24 to 26 min each on 32 vCPUs (Intel Xeon).", "PBEsol+U single point, 2 runs (22 atoms, 4 k-points, spin-polarised): 60 s to 2.4 min each on 4 vCPUs (Intel Xeon).", "PBEsol+U single point (22 atoms, 4 k-points, spin-polarised): 2.7 min on 16 vCPUs (Intel Xeon).", "PBEsol+U search for the lowest filling of the orbitals (22 atoms, 4 k-points, spin-polarised, light settings): 16 min on 4 vCPUs (Intel Xeon).", "r²SCAN+rVV10 single point with independent-particle optics, 2 runs (22 atoms, 60 k-points, spin-polarised): 3.0 min (1 k-point for the optics, 64 empty bands) and 3.2 h (180 empty bands, k·p interpolation between the k-points) on 16 vCPUs.", "Together these used 80 vCPU-hours."]}}